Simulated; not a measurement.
{"material": "amorphous Ta₇₆Ti₂₄", "nominal_atomic_percent": {"Ta": 76.0, "Ti": 24.0}, "how_its_cells_were_made": "The learned potential PET-MAD-S 1.6 cooled 6 melts of about 100 atoms (starting temperature 2500 to 3000 K) at 61 to 210 K/ps, with its pressure corrected to DFT's, to 45% of their starting temperature, and then to 300 K in a few ps. VASP, in r²SCAN at one k-point, without spin, then relaxed each glass's atoms and volume at 0 K. So fast a quench leaves more disorder than a real glass has, and the composition may really crystallise or unmix.", "cell": "Number 3 of 6. One cell's values scatter about the glass's.", "atoms_in_the_cell": {"Ta": 76, "Ti": 24}, "structure": {"method": "A learned potential's quench, relaxed in r²SCAN by VASP.", "cubic_cell_side_angstrom": 12.237, "positions_angstrom": {"Ta": [[0.26, 1.26, 7.23], [9.27, 2.9, 11.65], [2.51, 9.97, 10.47], [8.39, 9.76, 9.04], [10.01, 7.59, 9.87], [9.51, 4.64, 9.04], [5.29, 3.63, 5.8], [11.8, 6.66, 7.94], [0.4, 10.54, 0.39], [7.48, 4.24, 7.33], [9.42, 7.44, 2.18], [5.6, 4.55, 3.16], [4.63, 11.64, 10.44], [7.36, 6.79, 9.15], [8.65, 5.72, 11.77], [7.35, 8.7, 4.34], [3.65, 10.29, 7.7], [9.96, 12.05, 7.87], [11.11, 1.87, 9.59], [3.57, 3.1, 1.59], [2.66, 2.65, 6.78], [2.43, 8.06, 3.66], [8.37, 4.25, 2.04], [6.42, 1.48, 11.02], [8.71, 7.63, 7.03], [6.69, 11.52, 4.02], [7.95, 8.33, 11.66], [11.3, 7.7, 0.22], [3.22, 2.6, 4.18], [3.89, 0.18, 3.28], [6.22, 9.08, 6.92], [10.52, 4.8, 3.71], [3.98, 4.33, 11.18], [0.44, 3.88, 5.26], [5.37, 8.84, 9.54], [1.28, 9.3, 5.88], [7.24, 9.82, 1.7], [3.06, 11.33, 0.66], [4.93, 9.09, 12.21], [1.67, 10.81, 3.22], [4.16, 10.11, 5.02], [5.1, 7.19, 3.99], [0.48, 2.94, 11.9], [8.53, 10.57, 6.19], [10.75, 2.38, 2.18], [8.26, 2.03, 8.88], [6.19, 3.78, 0.59], [2.11, 7.99, 8.27], [0.4, 1.35, 4.26], [8.92, 0.06, 10.61], [7.98, 6.07, 4.27], [4.57, 9.59, 2.51], [4.69, 5.64, 8.68], [11.49, 11.14, 5.41], [11.03, 0.61, 12.23], [10.97, 4.97, 1.01], [9.78, 10.2, 0.53], [6.8, 4.12, 10.12], [0.64, 6.62, 5.41], [5.81, 6.43, 11.38], [2.96, 5.27, 3.99], [11.2, 11.9, 2.56], [0.85, 10.9, 8.26], [11.83, 9.09, 2.85], [2.19, 12.06, 5.82], [5.32, 2.32, 8.43], [6.23, 1.9, 3.38], [0.01, 4.0, 7.95], [3.02, 0.53, 8.51], [1.48, 5.63, 0.19], [10.04, 5.33, 6.26], [1.25, 0.39, 10.78], [9.3, 10.34, 3.47], [11.56, 5.13, 10.57], [10.97, 9.29, 7.64], [0.99, 3.8, 2.47]], "Ti": [[11.09, 10.5, 10.27], [6.71, 6.89, 1.74], [10.38, 7.99, 4.97], [6.12, 6.31, 6.35], [2.1, 2.91, 9.46], [0.32, 6.51, 2.66], [10.08, 2.64, 6.66], [8.44, 0.52, 1.53], [1.28, 1.05, 1.56], [6.96, 10.86, 11.38], [4.89, 0.6, 6.06], [1.9, 5.51, 9.5], [5.6, 0.03, 1.12], [3.2, 7.26, 10.92], [9.48, 0.79, 4.54], [7.39, 1.4, 6.24], [1.99, 8.5, 0.95], [3.53, 1.65, 11.58], [3.69, 7.61, 6.3], [6.56, 11.8, 8.39], [2.61, 5.26, 6.8], [0.53, 8.1, 10.34], [8.19, 3.42, 4.67], [3.92, 6.25, 1.41]]}}, "density": {"method": "The volume that VASP's r²SCAN gave after the learned potential's quench.", "known_error": "Against 31 measured amorphous metals it was 3% high on average, and its root-mean-square error in a change was 9%.", "g_per_cm3": 13.5}, "resistivity": {"method": "Calculated by the Kubo–Greenwood formula, in r²SCAN without spin, by our plane-wave PAW DFT code, at 500 eV on a shifted 3×3×3 mesh. The formula's delta function is broadened to a half-width of 0.1 eV at 1/e of its height. The conductivity is averaged over the axes. The structure is VASP's relaxed one, with no thermal motion, so the temperature enters only by the Fermi function. Spin–orbit coupling, localisation beyond the cell, and a real sample's impurities, voids and surfaces are left out.", "known_error": "It narrowly missed our bar on 93 measured amorphous metals with under 40% of Mn, Fe and Co. It was about 10% low on average, and the root-mean-square error of the logarithm was 26% (32% among films), against 53% for one constant. By a split made afterwards, the 71 that are based on transition metals give 21% against 28%, with 83% of clearly different pairs in the right order, where our bar is 85%. All ten that measure over 300 µΩ cm came out at 0.4 to 0.7 of that. Only one of the 93 held nitrogen, and none was a boride or phosphide of an early transition metal.", "cautions": ["Some of these results are doubtful; see the notes after them."], "at_300_k_microohm_cm": 143.0, "at_other_broadenings_microohm_cm": {"0.05 eV": 139.0, "0.2 eV": 144.0, "0.4 eV": 138.0}, "notes_on_the_results": {"cautions": ["In this cell, Bragg reflections are stronger than in most of our glasses, and such partial order can lower the resistivity.", "Among the checked alloys that were calculated at 100 to 200 µΩ cm, one constant did as well as this method (22%), so a small difference from another such alloy may not be real."]}}, "density_of_states": {"method": "Our sums over the same levels, in r²SCAN without spin, by our plane-wave PAW DFT code, each broadened by exp(−x²/s²) with s = 0.15 eV, and counting both spins.", "known_error": "It wasn't checked against measurements. A measured Sommerfeld coefficient is larger than the bare one, by the electrons' coupling to vibrations and spins.", "at_the_fermi_level_per_ev_and_atom": 0.96}, "run_times": ["r²SCAN ground state and Kubo–Greenwood sums in our DFT code (100 atoms): 406 s on 16 vCPUs (AMD EPYC)."]}